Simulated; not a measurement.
{"formula": "RbAgUS3", "space_group": "Cmcm", "property": "surface energy and band edges", "of": {"face": "(0 1 1)", "termination": "Ag, with S at 0.89 Å beneath it as cut"}, "method": {"name": "r²SCAN+rVV10 on a slab", "program": "dft"}, "notes": ["The cut isn't flat, but goes round some atoms.", "The cut breaks 8.2 Rb–S (3.48 to 3.57 Å), 2.7 Ag–S (2.47 Å) and 2.7 U–S (2.76 Å) bonds per nm², besides 5.5 Ag–U (3.40 Å) contacts, for the two new faces together.", "The slab is bare and stoichiometric. A learned potential (PET-OMat) chose its cut and starting positions, from which r²SCAN+rVV10 relaxed it.", "The values leave out spin–orbit coupling.", "The remaining notes are on the crystal's structure and ground state.", "A partly filled 5f shell has several states in r²SCAN, and a calculation can end in one that is up to 0.1 eV per atom above the lowest, with another gap and another ranking of the magnetic orders.", "The ground state's moments on uranium are the spins alone, without the orbital moments that spin–orbit coupling brings. The real moments on uranium, and their order, may be quite different, or they may vanish.", "r²SCAN puts the filled 5f levels of uranium too high and the empty ones too low, so the real gap may be much wider than r²SCAN's.", "r²SCAN+rVV10 can choose the wrong magnetic order, or give one to a crystal that really has none."], "caution": "Some of these results are doubtful; see the notes after them.", "values": {"surface_energy_J_per_m2": null, "ionisation_energy_eV": null, "electron_affinity_eV": null}, "structure": {"cell": {"a": 4.108, "b": 14.315, "c": 10.503}, "sites": [["Rb", "4c", 0, 0.2587, 0.25], ["Ag", "4c", 0, 0.5461, 0.25], ["U", "4a", 0, 0, 0], ["S", "4c", 0, 0.9408, 0.25], ["S", "8f", 0, 0.376, 0.5401]], "relaxed_in": "r²SCAN+rVV10", "starting_structure": "a measured one from the Crystallography Open Database", "slab": {"atoms": 36, "thickness_A": 12.7, "surface_cell": {"a": 4.11, "b": 17.74, "gamma": 90.0}}}, "ground_state": {"method": "r²SCAN+rVV10", "program": "dft", "energy_above_hull_meV_per_atom": 0, "magnetic_order": "antiferromagnetic"}, "notes_on_the_results": {"notes": ["The slab, or the cell that it's set against, may not have kept the crystal's state of spins and orbitals, since the slab has under a quarter of that cell's gap. So its figures are unreliable, and none is given as a value.", "The remaining notes are on the crystal's structure and ground state.", "In its magnetic order, a distortion shifts atoms by up to 0.01 Å, which is averaged out in the structure that is given."], "on_the_method": {"known_error": "None applies, since it gives no value."}}, "run_times": {"this_property": ["The learned potential PET-OMat, first guess at the structure, which DFT may not use (12 atoms): 9 s on 4 vCPUs (AMD EPYC).", "The learned potential PET-OMat, screening and relaxations of candidate slabs, 4 runs (at most 96 atoms): from 49 s (1 face) to 6.0 min (16 faces) on 16 vCPUs (AMD EPYC), summing to 10 min.", "r²SCAN+rVV10 relaxation in a fixed cell, 13 runs (spin-polarised, cell with vacuum): from 45 s (24 atoms, 18 k-points, 5 steps) to 8.0 min (36 atoms, 45 k-points, 4 steps) on 16 vCPUs (AMD EPYC), summing to 48 min.", "r²SCAN+rVV10 single point, 21 runs (spin-polarised): from 31 s (12 atoms, 112 k-points) to 15 min (36 atoms, 112 k-points, cell with vacuum) on 16 vCPUs (AMD EPYC), summing to 1.9 h.", "r²SCAN+rVV10 single point with band energies, 4 runs (spin-polarised): from 14 s (12 atoms, 81 k-points, bands at 1 k-point) to 14 min (36 atoms, 112 k-points, bands at 35 k-points, cell with vacuum) on 16 vCPUs (AMD EPYC), summing to 24 min.", "r²SCAN+rVV10 single point with band energies (12 atoms, 24 k-points, bands at 1 k-point, spin-polarised): 24 s on 4 vCPUs (AMD EPYC).", "HSE06 single point with band energies, 2 runs (12 atoms, 24 k-points, bands at 5 k-points, spin-polarised): 12 to 13 min each on 16 vCPUs (AMD EPYC).", "PBEsol+U single point, 2 runs (12 atoms, 10 k-points, spin-polarised): 16 to 90 s each on 4 vCPUs (AMD EPYC).", "PBEsol+U search for the lowest filling of the orbitals (12 atoms, 10 k-points, spin-polarised, light settings): 4.6 min on 4 vCPUs (AMD EPYC).", "Together these used 59 vCPU-hours.", "These runs were for 7 cuts of its faces together."]}}